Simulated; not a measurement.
{"formula": "La2Pd2Cu15", "space_group": "R-3m", "property": "plasma frequency and Fermi velocity", "method": {"name": "r²SCAN", "program": "The DFT code and BoltzTraP2 26.3.1", "known_error": "In our tests on 28 metals, its plasma frequencies missed the measured ones by 13% in the median and were mostly too high, most of all in the magnets Fe and FeSn, at 1.7 and 2.6 times the measured."}, "notes": ["BoltzTraP2 interpolated the bands from 4925 irreducible k-points. The sums over the Fermi surface are at 300 K, without spin–orbit coupling. The plasma frequency is Drude's, unscreened. All electrons are taken to have one mean free path λ, which isn't calculated. Correlations that make electrons heavier are left out."], "values": {"plasma_frequency_eV": 3.55, "rms_fermi_velocity_1e5_m_per_s": 4.74, "resistivity_times_mean_free_path_1e-16_ohm_m2": 19.7, "lowest_plasma_frequency_eV": 3.14, "highest_plasma_frequency_eV": 4.25, "resistivity_times_mean_free_path_along_best_axis_1e-16_ohm_m2": 14.6, "resistivity_times_mean_free_path_along_worst_axis_1e-16_ohm_m2": 23.9}, "structure": {"cell": {"a": 8.697, "c": 12.461}, "sites": [["La", "6c", 0, 0, 0.3377], ["Pd", "6c", 0, 0, 0.105], ["Cu", "9d", 0.5, 0, 0.5], ["Cu", "18f", 0.2898, 0, 0], ["Cu", "18h", 0.1663, 0.8337, 0.4892]], "relaxed_in": "r²SCAN", "starting_structure": "a calculated one from the Alexandria database"}, "ground_state": {"method": "r²SCAN", "program": "dft", "energy_above_hull_meV_per_atom": 38, "magnetic_order": "none"}, "notes_on_the_results": {"notes": ["The plasma frequency is 3.14 eV in the ab plane and 4.25 along c, with a root mean square of 3.55. On their own k-mesh, these sums have 0.31 states per eV and atom at the Fermi level.", "The resistivity times λ is 23.9 × 10⁻¹⁶ Ω m² in the ab plane and 14.6 along c, with a harmonic mean of 19.7."]}, "run_times": {"this_property": ["r²SCAN single point with band energies, 25 runs (19 atoms, 175 k-points): from 22 s (bands at 44 k-points) to 3.5 min (bands at 447 k-points) on 16 vCPUs (Intel Xeon), summing to 39 min.", "BoltzTraP2, band interpolation and Boltzmann transport, 5 runs (19 atoms, 6 bands): from 3 s (44 irreducible k-points) to 19 s (1,782 irreducible k-points) on 4 vCPUs (AMD EPYC), summing to 38 s.", "BoltzTraP2, band interpolation and Boltzmann transport (19 atoms, 6 bands, 4,925 irreducible k-points): 79 s on 32 vCPUs (AMD EPYC).", "Together these used 11 vCPU-hours."]}}